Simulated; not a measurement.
{"title": "Ligand's decomposition on a metal, on bare Ru(0001): first OMe is adsorbed alone; and in this step it breaks at its O–C bond", "sort": "ligand's decomposition on a metal", "process": "Steps of this sort occur in chemical vapour and atomic layer deposition. These molecules and this surface are one of many combinations that were calculated for comparison, and need not be a working process.", "equation": "OMe* → O* + CH₃*", "notation": "A star marks what is bound to the surface.", "surface": "bare Ru(0001), carrying the product of MeOH → OMe* + H", "molecules": ["MeOH, methanol"], "series": [{"series": "on several surfaces: first OMe is adsorbed alone; and in this step it breaks at its O–C bond", "what_changes": "the surface", "here": "bare Ru(0001)"}], "method": {"slab": "The slab was cut from the bulk crystal, with 4 atomic layers. The lowest 2 are held at the bulk's places. The cell has r²SCAN+rVV10's own lattice constants. For this record DFT relaxed all but the 32 held atoms of the slab's 69 (Ru₆₄CH₃O), in a periodic cell of 10.79 by 10.79 Å at 120° (1.01 nm²) that is 22.5 Å high.", "dft": "Plane-wave PAW DFT in our DFT code, with a cutoff of 540 eV (around which the plane waves fade out), a 3×3 mesh of k-points shifted from Γ by 0.5 and 0.5 of a step, Gaussian smearing of 0.2 eV and a dipole correction. Structures were converged on r²SCAN+rVV10's own forces, to 0.03 eV/Å unless a doubt says otherwise, by our optimiser, in which a learned potential only chooses the next point. Each energy is then a single point with a search for lower electronic states, magnetic ones included. The values in rev-vdW-DF2 and RPBE are such single points on r²SCAN+rVV10's structures, and not those methods' own minima or saddles. RPBE has no dispersion term, so can put a state that dispersion binds, as it does a large adsorbed molecule, far too high.", "search": "Paths were searched with the potential PET-MAD (PET-MAD-S 1.6, learned from r²SCAN without spin), with D3(BJ) added. From 3 choices of reacting atoms it relaxed 222 poses with the bonds half made, tried to climb from 8 of them to saddles, and drove the bonds from 20 other starts, and found 24 paths, repeats included. A second learned potential made 129 further searches for saddles. The path that is given began as the second potential's proposal. 5 of the lowest paths were then tried in DFT. The record gives one that runs downhill from the gas if there is one, and otherwise the lowest, preferring those without side reactions. Each saddle has a negative curvature in DFT, and was followed down on both sides. A lower path, or another reaction altogether, may exist.", "zero_point_terms": "They are harmonic, from the vibrations of 8 atoms at and around the reacting bonds, with all the others held. Each is for r²SCAN+rVV10's own states, and needn't suit a method whose value is between others.", "warnings": "The optimiser's points go through the program's interface for dynamics, which can warn of a trajectory's energy whenever the search jumps to an unrelated structure. A real change of electronic state at a given structure shows against its single point, and is then listed as a doubt."}, "known_errors": ["This sort of step hasn't been checked against measurements. Where 17 of our saddles' energies from the gas were set against experiments, mostly for small molecules on silicon and metals, r²SCAN+rVV10 was off by 0.38 eV on average (70% of their mean size), and too low in 16. On the same structures the error was 0.30 eV (55%) in rev-vdW-DF2, 0.28 eV (51%) in RPBE.", "In 97 random steps of this kind, searched with one potential, a second search with twice the tries found a path more than 0.1 eV lower, or one with no barrier, in 16, where barriers averaged 0.9 eV. Three slower ones hadn't ended, and neither search can find a mechanism that wasn't among its routes.", "On our structures, mostly of non-metals, VASP's single points repeated 133 of r²SCAN+rVV10's barriers to 0.008 eV on average (1% of their mean size), and 159 reaction energies to 0.012 eV (1%). A finer k-mesh moved such values by under 0.01 eV on average (under 1%), and by 0.17 eV at most.", "Energies are electronic ones, extrapolated to no smearing, with no zero-point, thermal or entropy terms and no spin–orbit coupling. They hold for this slab and coverage, and the slab's size wasn't varied for this case."], "reacting_bonds": {"site_and_mechanism": "with the ligand's C brought to a Ru atom bonded to one O and nine Ru", "bonds_to_break": ["O66–C65"], "pairs_that_the_search_drew_together": ["C65–Ru50"], "bonds_free_to_break_or_stay": ["O66–Ru50", "O66–Ru54", "O66–Ru55"]}, "outcome": "One saddle was found on the path.", "values": [{"quantity": "barrier", "definition": "The energy of the saddle less that of the surface before the step. The path itself starts 0.06 eV above the latter, and no barrier between those two was calculated.", "eV": {"r²SCAN+rVV10": 1.35, "rev-vdW-DF2": 1.27, "RPBE": 1.35}, "agreement": "The slab's 2 methods with dispersion span 0.08 eV, or 6% of r²SCAN+rVV10's value.", "zero_point_term_to_add_eV": {"r²SCAN+rVV10": -0.11}}, {"quantity": "reverse barrier", "definition": "The energy of the saddle less that of the path's end.", "eV": {"r²SCAN+rVV10": 2.36, "rev-vdW-DF2": 2.12, "RPBE": 1.97}, "agreement": "The slab's 2 methods with dispersion span 0.24 eV, or 10% of r²SCAN+rVV10's value.", "zero_point_term_to_add_eV": {"r²SCAN+rVV10": 0.02}}, {"quantity": "reaction energy", "definition": "The energy of the path's end less that of the surface before the step. It's negative where the step releases energy. The product is the minimum in which this path ends, and may not be the lowest.", "eV": {"r²SCAN+rVV10": -1.01, "rev-vdW-DF2": -0.85, "RPBE": -0.62}, "agreement": "The slab's 2 methods with dispersion agree on the sign, and span 0.16 eV, or 16% of r²SCAN+rVV10's value. RPBE, without dispersion, has the same sign as r²SCAN+rVV10.", "zero_point_term_to_add_eV": {"r²SCAN+rVV10": -0.13}}, {"quantity": "reaction energy to the lowest product found", "definition": "The same equation's energy, to the lowest product of a separate search over sites and conformers, which a learned potential proposed and DFT relaxed. No path to that product was calculated. This case's series take this value. Its route or site, before it relaxed: with the ligand's C brought to a Ru atom bonded to one O and nine Ru. In it C65 is bonded to H68, H69, H67, Ru63, Ru51 and Ru62; O66 is bonded to Ru50, Ru54 and Ru55.", "eV": {"r²SCAN+rVV10": -1.11, "rev-vdW-DF2": -0.96, "RPBE": -0.74}, "agreement": "The slab's 2 methods with dispersion agree on the sign, and span 0.15 eV, or 14% of r²SCAN+rVV10's value. RPBE, without dispersion, has the same sign as r²SCAN+rVV10."}], "rate_constants": {"about": "log₁₀ of rates in s⁻¹ over one saddle at one site, by harmonic transition-state theory. Each takes its method's energies, and r²SCAN+rVV10's quantum vibrations of the atoms that the zero-point terms cover, with those under 50 cm⁻¹ raised to that. The spread is that of the methods with dispersion. It isn't the whole error, since tunnelling, other paths, anharmonic motion and the other atoms' entropy are left out. None is given where a barrier is too low for the theory, or from a molecule that the method binds by under 3kT. They haven't been checked against measurements, and aren't rates of growth or etching.", "tables": [{"of": "From the surface before the step over the saddle.", "rates": [{"celsius": 100, "log10_per_second": {"r²SCAN+rVV10": -4.2, "rev-vdW-DF2": -3.1, "RPBE": -4.1}, "spread_in_decades": 1.1}, {"celsius": 200, "log10_per_second": {"r²SCAN+rVV10": -0.5, "rev-vdW-DF2": 0.3, "RPBE": -0.5}, "spread_in_decades": 0.8}, {"celsius": 300, "log10_per_second": {"r²SCAN+rVV10": 1.9, "rev-vdW-DF2": 2.5, "RPBE": 1.9}, "spread_in_decades": 0.6}, {"celsius": 400, "log10_per_second": {"r²SCAN+rVV10": 3.5, "rev-vdW-DF2": 4.1, "RPBE": 3.6}, "spread_in_decades": 0.6}]}, {"of": "Backwards from the path's end over the saddle.", "rates": [{"celsius": 100, "log10_per_second": {"r²SCAN+rVV10": -18.5, "rev-vdW-DF2": -15.3, "RPBE": -13.2}, "spread_in_decades": 3.2}, {"celsius": 200, "log10_per_second": {"r²SCAN+rVV10": -11.6, "rev-vdW-DF2": -9.1, "RPBE": -7.5}, "spread_in_decades": 2.5}, {"celsius": 300, "log10_per_second": {"r²SCAN+rVV10": -7.1, "rev-vdW-DF2": -5.0, "RPBE": -3.7}, "spread_in_decades": 2.1}, {"celsius": 400, "log10_per_second": {"r²SCAN+rVV10": -3.9, "rev-vdW-DF2": -2.2, "RPBE": -1.0}, "spread_in_decades": 1.7}]}]}, "states": {"about": "All of these are r²SCAN+rVV10's, unless a key names another method. An atom's number is its place in the cell, and a bonded neighbour is any atom within about 1.3 times the sum of the covalent radii, which at a saddle can be a mere contact. Energies count from the surface before the step, with any arriving gas far away. An imaginary wavenumber is from DFT's curvature along a direction that the optimiser's model gave, so its size is a lower limit. Stiff vibrations are the harmonic ones above 1300 cm⁻¹, of the atoms around the reacting bonds alone. A d band's centre is taken from 10 eV below the Fermi level to 5 eV above. The dipole is the whole cell's, and is positive where its positive end is on top.", "in_order": [{"state": "the surface before the step", "is": "a minimum", "energy_eV": 0.0, "lengths_Å": {"O66–C65": 1.43, "C65–Ru50": 3.29, "O66–Ru50": 2.14, "O66–Ru54": 2.14, "O66–Ru55": 2.14}, "stiff_vibrations_per_cm": [1448, 1473, 1474, 3008, 3100, 3101], "bonded_neighbours_Å": {"Ru50": "O66 2.14, 9 Ru at 2.59 to 2.74", "Ru54": "O66 2.14, 9 Ru at 2.59 to 2.74", "Ru55": "O66 2.14, 9 Ru at 2.59 to 2.74", "C65": "H69 1.09, H68 1.09, H67 1.09, O66 1.43", "O66": "C65 1.43, Ru50 2.14, Ru54 2.14, Ru55 2.14"}, "bader_charges_e": {"Ru50": 0.12, "Ru54": 0.12, "Ru55": 0.12, "C65": 0.51, "O66": -1.1}, "work_function_eV": 4.55, "d_band_centres_from_the_fermi_level_eV": {"Ru50": -1.71, "Ru54": -1.71, "Ru55": -1.71}, "dipole_e_Å": 0.35}, {"state": "the path's start", "is": "a minimum", "energy_eV": 0.06, "lengths_Å": {"O66–C65": 1.44, "C65–Ru50": 3.3, "O66–Ru50": 2.15, "O66–Ru54": 2.14, "O66–Ru55": 2.14}}, {"state": "the saddle", "is": "a saddle", "energy_eV": 1.35, "lengths_Å": {"O66–C65": 1.87, "C65–Ru50": 2.52, "O66–Ru50": 2.04, "O66–Ru54": 2.05, "O66–Ru55": 2.05}, "imaginary_wavenumber_per_cm": 695, "stiff_vibrations_per_cm": [1402, 1408, 3013, 3170, 3249], "bonded_neighbours_Å": {"Ru50": "O66 2.04, C65 2.52, 9 Ru at 2.62 to 2.83", "Ru54": "O66 2.05, 9 Ru at 2.58 to 2.84", "Ru55": "O66 2.05, 9 Ru at 2.58 to 2.84", "C65": "H68 1.08, H69 1.08, H67 1.09, Ru50 2.52", "O66": "Ru50 2.04, Ru55 2.05, Ru54 2.05"}, "bader_charges_e": {"Ru50": 0.19, "Ru54": 0.17, "Ru55": 0.17, "C65": 0.03, "O66": -0.88}, "work_function_eV": 4.61, "dipole_e_Å": 0.32}, {"state": "the path's end", "is": "a minimum", "energy_eV": -1.01, "lengths_Å": {"O66–C65": 3.23, "C65–Ru50": 2.23, "O66–Ru50": 2.02, "O66–Ru54": 1.97, "O66–Ru55": 1.97}, "stiff_vibrations_per_cm": [1405, 2645, 2685, 3051], "bonded_neighbours_Å": {"Ru50": "O66 2.02, C65 2.23, 9 Ru at 2.59 to 2.86", "Ru54": "O66 1.97, 9 Ru at 2.58 to 2.86", "Ru55": "O66 1.97, 9 Ru at 2.58 to 2.86", "C65": "H69 1.09, H68 1.13, H67 1.13, Ru50 2.23, Ru61 2.31, Ru62 2.32", "O66": "Ru55 1.97, Ru54 1.97, Ru50 2.02"}, "bader_charges_e": {"Ru50": 0.36, "Ru54": 0.23, "Ru55": 0.23, "C65": -0.4, "O66": -0.92}, "work_function_eV": 4.79, "dipole_e_Å": 0.21, "other_bonds_since_the_reactants": "Ru61–C65 and Ru62–C65 formed"}]}, "structures": {"about": "Positions in Å of the reacting groups and the atoms that hold them, with the vacuum along +z. The slab is periodic in its plane, so two bonded atoms may be printed a cell apart. The minima and saddles are r²SCAN+rVV10's.", "the path's start": "Ru50 -0.01 3.11 12.33; Ru54 2.70 3.11 12.34; Ru55 1.35 5.46 12.33; Ru61 -1.35 0.78 12.30; Ru62 -2.70 3.11 12.30; C65 1.35 3.90 15.24; O66 1.35 3.90 13.80; H67 0.46 3.38 15.59; H68 2.25 3.39 15.58; H69 1.35 4.93 15.59", "the saddle": "Ru50 -0.06 3.08 12.41; Ru54 2.77 3.08 12.36; Ru55 1.35 5.53 12.36; Ru61 -1.35 0.78 12.30; Ru62 -2.70 3.12 12.30; C65 0.21 3.25 14.92; O66 1.37 3.91 13.61; H67 -0.71 2.71 14.70; H68 0.98 2.63 15.36; H69 0.06 4.22 15.35", "the path's end": "Ru50 -0.09 3.07 12.39; Ru54 2.77 3.07 12.37; Ru55 1.35 5.54 12.37; Ru61 -1.34 0.80 12.32; Ru62 -2.68 3.12 12.32; C65 -1.37 2.33 14.06; O66 1.39 3.92 13.49; H67 -2.36 2.79 14.35; H68 -1.46 1.24 14.35; H69 -0.64 2.75 14.76"}, "run_times": ["search for the lowest product with the learned potential PET-MAD and D3(BJ), 2 runs (69 to 70 atoms): 194 to 220 s each on 16 vCPUs (Intel Xeon).", "first guesses at the step's saddles with the learned potential PET-MAD and D3(BJ), 2 runs (69 to 70 atoms): 162 to 231 s each on 16 vCPUs (AMD EPYC, Intel Xeon).", "relaxations with a learned potential, and not DFT, 2 runs (69 atoms): 14 to 37 s each on one shared H100.", "checks of the proposed structures with the learned potential PET-MAD and D3(BJ), 3 runs (69 to 70 atoms): 14 to 54 s each on 8 vCPUs (AMD EPYC).", "r²SCAN+rVV10 relaxation in our DFT code, with the learned potential PET-MAD choosing the steps, 10 runs (64 to 69 atoms): 93 to 861 s each on 16 vCPUs (AMD EPYC, Intel Xeon).", "r²SCAN+rVV10 single point in our DFT code, with a search for lower electronic states, 13 runs (64 to 69 atoms): 446 to 1,683 s each on 16 vCPUs (AMD EPYC, Intel Xeon).", "r²SCAN+rVV10 relaxation of a molecule in our DFT code, with the learned potential PET-MAD choosing the steps (6 atoms): 16 s on 8 vCPUs (AMD EPYC).", "r²SCAN+rVV10 single point of a molecule in our DFT code, with a search for lower electronic states (6 atoms): 18 s on 8 vCPUs (AMD EPYC).", "search for the step's paths with the learned potential PET-MAD and D3(BJ) (69 atoms): 1,267 s on 16 vCPUs (Intel Xeon).", "searches for saddles and their ends with a learned potential, and not DFT, 3 runs (69 atoms): 12 to 181 s each on one shared H100.", "turning groups about their bonds, with no energies: 2 s on 4 vCPUs (Intel Xeon).", "r²SCAN+rVV10 search for saddles and their ends in our DFT code, with the learned potential PET-MAD choosing the steps (69 atoms): 2,877 s on 16 vCPUs (AMD EPYC).", "rev-vdW-DF2 single point in our DFT code, with a search for lower electronic states, 2 runs (69 atoms): 252 to 666 s each on 16 vCPUs (AMD EPYC, Intel Xeon).", "RPBE single point in our DFT code, with a search for lower electronic states, 2 runs (69 atoms): 332 to 352 s each on 16 vCPUs (AMD EPYC, Intel Xeon).", "rev-vdW-DF2 single points on 2 structures in our DFT code, with a search for lower electronic states (69 atoms): 707 s on 16 vCPUs (AMD EPYC).", "RPBE single points on 2 structures in our DFT code, with a search for lower electronic states (69 atoms): 541 s on 16 vCPUs (AMD EPYC).", "r²SCAN+rVV10 force constants by finite differences in our DFT code, 3 runs (69 atoms): 1,193 to 2,037 s each on 16 vCPUs (AMD EPYC, Intel Xeon)."]}